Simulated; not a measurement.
{"film": "amorphous In–Ga oxide (In:Ga = 3:1)", "defect": "none", "method": "Plane-wave PAW DFT in VASP 6.6.1, with the potentials In_d, Ga_d_GW, Zn, O and H, at 450 eV, in a periodic amorphous cell of about 72 metal atoms, made self-consistent at the one k-point (¼, ¼, ¼). Each run begins with a rough one in PBEsol, which in a charged cell gives a BRMIX warning, as it starts from neutral atoms. Every run is a single point at a structure that r²SCAN relaxed in our DFT code, in a cell that a learned potential had quenched. The O K edge is the absorption of X-rays by one O's 1s electron, in the dipole approximation, as the mean of three polarisations. The cell is made self-consistent, without spin, with a whole 1s electron or half of one taken from that O and from the cell, in the meta-GGA r²SCAN or LAK. With that density held, the empty levels are found at four special k-points. A line's energy is its level, plus the cost in total energy of the whole hole in the same functional, plus one constant for each method, which puts crystalline ZnO's highest peak at 537.6 eV, the median of seven published spectra, which span 1.1 eV. Lines are Gaussians, 1 eV wide at half height, and there are no vibrations or excitations of a second electron. Everything is for 528 to 548 eV. The edge is where the cross-section first reaches 0.25 Mb, the mean energy is weighted by it, and a peak is a maximum that stands out by 3% of the highest. An initial-state shift is the depth of r²SCAN's 1s level with no hole, less the mean in the perfect cell. The O were drawn at random. In, Ga and Zn count as bonded to O within 2.65, 2.35 and 2.5 Å, and to H within 2.45, 2.2 and 2.25, and H to O within 1.3.", "film's_making": "The film is modelled by 8 cubic, periodic and stoichiometric cells of 180 atoms, with no surface and no hydrogen of their own. A learned potential cooled each from a melt, at 10 K/ps from 1,900 to 700 K, at no pressure. r²SCAN relaxed the cells to zero pressure, though a cube keeps a shear stress of about 1 GPa, and aged them: it put a vacancy (neutral, and +2) or a proton at each O, or a hydride beside each metal atom, relaxed, undid that and relaxed again, and kept any form that was over 0.04 eV lower with no O–O or metal–metal bond. A wider search can still find lower ones. A sputtered or ALD film isn't made so, and its structure may differ.", "known_errors": "At three sites in r²SCAN with a whole hole, a 3×3×3 mesh in place of the four k-points changed the cross-section by 1% on average, and moved the edge and peaks by at most 0.1 eV, though a faint peak can come or go. No larger cell was tried, and no second code has repeated a spectrum.", "lab_check": "Six measured peaks of crystalline β-Ga₂O₃, In₂O₃ and Mg(OH)₂ were compared with our nearest ones. On the scale that we had fixed beforehand, from the highest peaks of ZnO and MgO, r²SCAN's with a whole hole were 1.0 eV off on average, or 30% of the peaks' spacing, which misses our bar of 15%. That matched different peaks of MgO, so after seeing the spectra we set the scale here on ZnO alone. On it the miss is 0.5 eV (15%) with a whole hole in either functional, which is no fresh test. Half a hole does as well on the oxides, but gives no separate first peak in the hydroxide. The heights weren't checked, and we found no measured spectrum of a film like these or of a defect.", "series": "O K edges: perfect cells of amorphous In–Ga oxide (In:Ga = 3:1)", "cell": {"name": "cell 3", "atoms": "In54 Ga18 O108", "side_Å": 13.35, "film's_density_g/cm³": 6.51}, "atoms": [{"O": "atom 141", "neighbours_(and_how_many_O_each_metal_has)": "Ga at 1.92 Å (4 O), In at 2.07 Å (5 O), In at 2.24 Å (6 O)", "initial-state_shift_in_r²SCAN_eV": 0.48, "cross-section_in_Mb_at_every_0.5_eV_from_528_eV": {"r²SCAN, whole hole": "0.00 0.00 0.00 0.00 0.00 0.03 0.10 0.21 0.42 0.72 0.96 0.99 0.88 0.84 0.89 0.91 0.80 0.67 0.63 0.65 0.63 0.59 0.57 0.54 0.51 0.48 0.40 0.34 0.31 0.31 0.31 0.30 0.30 0.32 0.31 0.28 0.26 0.26 0.29 0.32 0.38"}, "peaks_in_eV_(and_Mb)": {"r²SCAN, whole hole": "533.3 (1.01), 535.3 (0.92)", "r²SCAN, half a hole": "533.3 (1.02), 535.4 (1.11), 537.7 (0.85)", "LAK, whole hole": "533.3 (1.01), 535.2 (0.88), 537.5 (0.63)"}, "edge_eV": {"r²SCAN, whole hole": 531.61, "r²SCAN, half a hole": 531.49, "LAK, whole hole": 531.59}, "mean_energy_eV": {"r²SCAN, whole hole": 537.95, "r²SCAN, half a hole": 538.1, "LAK, whole hole": 537.92}}, {"O": "atom 130", "neighbours_(and_how_many_O_each_metal_has)": "In at 2.12 Å (5 O), In at 2.17 Å (6 O), In at 2.17 Å (5 O)", "initial-state_shift_in_r²SCAN_eV": 0.16, "cross-section_in_Mb_at_every_0.5_eV_from_528_eV": {"r²SCAN, whole hole": "0.00 0.00 0.00 0.00 0.01 0.03 0.10 0.29 0.67 1.10 1.32 1.11 0.78 0.57 0.52 0.65 0.66 0.56 0.51 0.50 0.54 0.61 0.61 0.57 0.54 0.52 0.46 0.39 0.34 0.31 0.28 0.28 0.28 0.27 0.28 0.32 0.39 0.37 0.35 0.38 0.39"}, "peaks_in_eV_(and_Mb)": {"r²SCAN, whole hole": "533.0 (1.32), 535.7 (0.69), 538.7 (0.62)", "r²SCAN, half a hole": "533.1 (1.34), 535.6 (0.85), 539.7 (0.75), 545.8 (0.42)", "LAK, whole hole": "532.9 (1.29), 535.7 (0.65), 538.6 (0.59)"}, "edge_eV": {"r²SCAN, whole hole": 531.42, "r²SCAN, half a hole": 531.25, "LAK, whole hole": 531.37}, "mean_energy_eV": {"r²SCAN, whole hole": 537.99, "r²SCAN, half a hole": 538.01, "LAK, whole hole": 537.96}}, {"O": "atom 176", "neighbours_(and_how_many_O_each_metal_has)": "Ga at 1.82 Å (4 O), In at 2.14 Å (5 O), In at 2.19 Å (5 O)", "initial-state_shift_in_r²SCAN_eV": 0.11, "cross-section_in_Mb_at_every_0.5_eV_from_528_eV": {"r²SCAN, whole hole": "0.00 0.00 0.00 0.00 0.00 0.01 0.06 0.18 0.37 0.59 0.84 1.06 1.15 0.96 0.70 0.52 0.45 0.51 0.58 0.69 0.77 0.73 0.61 0.54 0.53 0.56 0.59 0.55 0.47 0.41 0.38 0.36 0.38 0.39 0.40 0.38 0.36 0.35 0.36 0.36 0.35"}, "peaks_in_eV_(and_Mb)": {"r²SCAN, whole hole": "533.9 (1.15), 538.1 (0.77), 541.0 (0.59), 545.0 (0.40)", "r²SCAN, half a hole": "534.2 (1.18), 538.0 (0.88), 540.7 (0.75)", "LAK, whole hole": "533.8 (1.13), 538.1 (0.74), 541.0 (0.57)"}, "edge_eV": {"r²SCAN, whole hole": 531.69, "r²SCAN, half a hole": 531.61, "LAK, whole hole": 531.65}, "mean_energy_eV": {"r²SCAN, whole hole": 538.56, "r²SCAN, half a hole": 538.77, "LAK, whole hole": 538.53}}, {"O": "atom 98", "neighbours_(and_how_many_O_each_metal_has)": "Ga at 1.90 Å (4 O), In at 2.11 Å (5 O), In at 2.25 Å (6 O), In at 2.33 Å (6 O)", "initial-state_shift_in_r²SCAN_eV": 0.42, "cross-section_in_Mb_at_every_0.5_eV_from_528_eV": {"r²SCAN, whole hole": "0.00 0.00 0.00 0.00 0.00 0.00 0.02 0.05 0.13 0.26 0.51 0.82 1.03 1.28 1.41 1.11 0.81 0.74 0.78 0.82 0.79 0.72 0.65 0.60 0.60 0.55 0.43 0.34 0.32 0.32 0.31 0.28 0.25 0.22 0.22 0.24 0.27 0.28 0.27 0.28 0.30"}, "peaks_in_eV_(and_Mb)": {"r²SCAN, whole hole": "534.9 (1.41), 537.5 (0.82)", "r²SCAN, half a hole": "535.0 (1.33), 537.2 (1.05)", "LAK, whole hole": "534.9 (1.39)"}, "edge_eV": {"r²SCAN, whole hole": 532.46, "r²SCAN, half a hole": 532.44, "LAK, whole hole": 532.43}, "mean_energy_eV": {"r²SCAN, whole hole": 538.1, "r²SCAN, half a hole": 538.41, "LAK, whole hole": 538.09}}, {"O": "atom 123", "neighbours_(and_how_many_O_each_metal_has)": "Ga at 1.90 Å (5 O), In at 2.10 Å (5 O), In at 2.20 Å (6 O), In at 2.32 Å (6 O)", "initial-state_shift_in_r²SCAN_eV": 0.22, "cross-section_in_Mb_at_every_0.5_eV_from_528_eV": {"r²SCAN, whole hole": "0.00 0.00 0.00 0.00 0.00 0.01 0.04 0.10 0.19 0.32 0.46 0.68 0.97 1.11 0.98 0.82 0.76 0.76 0.80 0.83 0.79 0.72 0.67 0.66 0.66 0.67 0.67 0.61 0.53 0.43 0.36 0.33 0.32 0.30 0.31 0.30 0.28 0.28 0.27 0.25 0.24"}, "peaks_in_eV_(and_Mb)": {"r²SCAN, whole hole": "534.4 (1.11), 537.4 (0.83)", "r²SCAN, half a hole": "534.3 (0.98), 537.6 (1.00)", "LAK, whole hole": "534.5 (1.07), 537.6 (0.79)"}, "edge_eV": {"r²SCAN, whole hole": 532.24, "r²SCAN, half a hole": 532.09, "LAK, whole hole": 532.26}, "mean_energy_eV": {"r²SCAN, whole hole": 538.54, "r²SCAN, half a hole": 538.84, "LAK, whole hole": 538.55}}, {"O": "atom 171", "neighbours_(and_how_many_O_each_metal_has)": "Ga at 1.82 Å (4 O), In at 2.19 Å (6 O), In at 2.31 Å (6 O), In at 2.41 Å (6 O)", "initial-state_shift_in_r²SCAN_eV": 0.44, "cross-section_in_Mb_at_every_0.5_eV_from_528_eV": {"r²SCAN, whole hole": "0.00 0.00 0.00 0.00 0.00 0.01 0.03 0.08 0.17 0.35 0.68 1.14 1.40 1.24 0.90 0.75 0.85 0.89 0.78 0.66 0.57 0.61 0.63 0.53 0.40 0.39 0.44 0.42 0.38 0.37 0.36 0.34 0.31 0.29 0.26 0.25 0.25 0.27 0.28 0.32 0.35"}, "peaks_in_eV_(and_Mb)": {"r²SCAN, whole hole": "534.0 (1.41), 536.3 (0.90), 538.8 (0.64), 541.1 (0.44)", "r²SCAN, half a hole": "534.3 (1.30), 538.5 (0.93)", "LAK, whole hole": "534.0 (1.37), 536.2 (0.84), 538.8 (0.60), 541.2 (0.43)"}, "edge_eV": {"r²SCAN, whole hole": 532.27, "r²SCAN, half a hole": 532.3, "LAK, whole hole": 532.24}, "mean_energy_eV": {"r²SCAN, whole hole": 538.09, "r²SCAN, half a hole": 538.34, "LAK, whole hole": 538.07}}, {"O": "atom 112", "neighbours_(and_how_many_O_each_metal_has)": "In at 2.13 Å (5 O), In at 2.16 Å (6 O), In at 2.22 Å (5 O), In at 2.31 Å (6 O)", "initial-state_shift_in_r²SCAN_eV": 0.52, "cross-section_in_Mb_at_every_0.5_eV_from_528_eV": {"r²SCAN, whole hole": "0.00 0.00 0.00 0.00 0.00 0.01 0.06 0.17 0.47 0.96 1.40 1.45 1.08 0.68 0.47 0.44 0.50 0.46 0.45 0.49 0.52 0.59 0.66 0.64 0.59 0.51 0.45 0.45 0.43 0.40 0.37 0.33 0.31 0.31 0.33 0.37 0.38 0.38 0.36 0.34 0.32"}, "peaks_in_eV_(and_Mb)": {"r²SCAN, whole hole": "533.3 (1.48), 536.0 (0.50), 539.1 (0.66), 546.2 (0.38)", "r²SCAN, half a hole": "533.5 (1.62), 535.8 (0.63), 539.5 (0.78), 546.1 (0.42)", "LAK, whole hole": "533.2 (1.47), 539.1 (0.63), 546.2 (0.38)"}, "edge_eV": {"r²SCAN, whole hole": 531.68, "r²SCAN, half a hole": 531.52, "LAK, whole hole": 531.65}, "mean_energy_eV": {"r²SCAN, whole hole": 538.18, "r²SCAN, half a hole": 538.21, "LAK, whole hole": 538.16}}, {"O": "atom 111", "neighbours_(and_how_many_O_each_metal_has)": "Ga at 1.82 Å (4 O), In at 2.08 Å (5 O), In at 2.13 Å (5 O)", "initial-state_shift_in_r²SCAN_eV": 0.08, "cross-section_in_Mb_at_every_0.5_eV_from_528_eV": {"r²SCAN, whole hole": "0.00 0.00 0.00 0.00 0.01 0.03 0.08 0.22 0.43 0.66 0.80 0.81 0.86 0.91 0.78 0.59 0.44 0.38 0.42 0.54 0.65 0.74 0.77 0.77 0.73 0.68 0.64 0.61 0.55 0.45 0.39 0.37 0.36 0.34 0.31 0.28 0.28 0.30 0.34 0.38 0.39"}, "peaks_in_eV_(and_Mb)": {"r²SCAN, whole hole": "534.4 (0.91), 539.0 (0.77)", "r²SCAN, half a hole": "533.1 (0.82), 534.7 (1.03), 540.1 (0.93)", "LAK, whole hole": "534.3 (0.91), 539.4 (0.72)"}, "edge_eV": {"r²SCAN, whole hole": 531.59, "r²SCAN, half a hole": 531.51, "LAK, whole hole": 531.54}, "mean_energy_eV": {"r²SCAN, whole hole": 538.62, "r²SCAN, half a hole": 538.83, "LAK, whole hole": 538.6}}], "mean_spectrum_of_those_atoms": {"cross-section_in_Mb_at_every_0.5_eV_from_528_eV": {"r²SCAN, whole hole": "0.00 0.00 0.00 0.00 0.00 0.02 0.06 0.16 0.36 0.62 0.87 1.01 1.02 0.95 0.83 0.72 0.66 0.62 0.62 0.65 0.66 0.67 0.65 0.61 0.57 0.54 0.51 0.46 0.42 0.38 0.35 0.33 0.31 0.30 0.30 0.30 0.31 0.31 0.32 0.33 0.34", "r²SCAN, half a hole": "0.00 0.00 0.00 0.00 0.01 0.04 0.10 0.21 0.37 0.59 0.83 0.99 1.04 1.00 0.95 0.87 0.78 0.75 0.77 0.79 0.83 0.82 0.80 0.78 0.75 0.70 0.64 0.59 0.53 0.47 0.43 0.40 0.37 0.36 0.35 0.35 0.35 0.35 0.35 0.36 0.36", "LAK, whole hole": "0.00 0.00 0.00 0.00 0.00 0.02 0.07 0.18 0.37 0.63 0.87 0.99 0.99 0.92 0.82 0.71 0.64 0.59 0.59 0.62 0.63 0.63 0.61 0.58 0.55 0.52 0.49 0.45 0.41 0.37 0.34 0.32 0.31 0.30 0.30 0.30 0.31 0.31 0.31 0.32 0.34"}, "peaks_in_eV_(and_Mb)": {"r²SCAN, whole hole": "533.8 (1.03), 538.4 (0.67)", "r²SCAN, half a hole": "533.9 (1.04), 538.2 (0.83)", "LAK, whole hole": "533.7 (1.00), 538.3 (0.63)"}, "edge_eV": {"r²SCAN, whole hole": 531.75, "r²SCAN, half a hole": 531.66, "LAK, whole hole": 531.72}, "mean_energy_eV": {"r²SCAN, whole hole": 538.26, "r²SCAN, half a hole": 538.44, "LAK, whole hole": 538.24}}, "run_times": ["r²SCAN ground state, with core levels and field gradients, in VASP (180 atoms): 660 s on 16 vCPUs (Intel Xeon).", "r²SCAN single point with a core hole, and its absorption at that density, in VASP, 8 runs (180 atoms): 2,035 to 3,545 s each on 16 vCPUs (AMD EPYC, Intel Xeon).", "r²SCAN single point with half a core hole, and its absorption at that density, in VASP, 8 runs (180 atoms): 1,559 to 3,171 s each on 16 vCPUs (AMD EPYC, Intel Xeon).", "LAK single point with a core hole, and its absorption at that density, in VASP, 8 runs (180 atoms): 1,613 to 3,520 s each on 16 vCPUs (AMD EPYC, Intel Xeon).", "LAK ground state, with core levels and field gradients, in VASP (180 atoms): 690 s on 16 vCPUs (AMD EPYC)."]}